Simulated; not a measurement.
{"title": "Ligand exchange on a hydrogen-ended face, on Si(110), with one H on each top Si atom: AlMe₃ monomer binds at Si–H and loses Me as CH₄", "sort": "ligand exchange on a hydrogen-ended face", "process": "Steps of this sort occur in a precursor's half-cycle of atomic layer deposition. These molecules and this surface are one of many combinations that were calculated for comparison, and need not be a working process.", "equation": "Si–H* + AlMe₃ → Si–AlMe₂* + CH₄", "notation": "A star marks what is bound to the surface. Me is methyl. AlMe₃ arrives as a monomer. Such compounds can form dimers or chains, and the energies leave out what it takes to part those.", "surface": "Si(110), with one H on each top Si atom", "molecules": ["AlMe₃, trimethylaluminium (TMA)", "CH₄, methane"], "series": [{"series": "on several surfaces: AlMe₃ monomer binds at X–H and loses Me as CH₄", "what_changes": "the surface", "here": "Si(110), with one H on each top Si atom"}, {"series": "on Si(110), with one H on each top Si atom: MMe₃ binds at Si–H and loses Me as CH₄", "what_changes": "the central atom M", "here": "Al (monomer)"}], "method": {"slab": "The slab was cut from the bulk crystal, with 5 atomic layers and an H-capped back. The lowest layer and its H are held. The cell has r²SCAN+rVV10's own lattice constants. For this record DFT relaxed all but the 24 held atoms of the slab's 84 (Si₆₀H₂₄), in a periodic cell of 11.53 by 10.87 Å at 90° (1.25 nm²) that is 27.5 Å high. Any DFT that went into making the slab beforehand, as for its lattice constants, was done in our DFT code, another plane-wave PAW code.", "dft": "Plane-wave PAW DFT in VASP 6.6.1, with a cutoff of 500 eV, a 2×2 mesh of k-points shifted from Γ by 0.5 and 0.5 of a step, Gaussian smearing of 0.01 eV and a dipole correction. Each gas is one molecule in a box, at the same cutoff. The PAW datasets are VASP's Al, C_GW_new, H_GW and Si, whose projectors are applied in real space on slabs. Structures were converged on r²SCAN+rVV10's own forces, to 0.03 eV/Å unless a doubt says otherwise, by our optimiser, in which a learned potential only chooses the next point. Each energy is then a single point from a fresh start, with its total moment held at a whole number. Where a closed shell on a slab had orbitals that polarise easily, or a narrow gap, a start with opposed moments was tried too, and a triplet if that won, if the gap was narrow or, in r²SCAN+rVV10, if one atom had filled and empty levels close together. A molecule with a small gap was tried at other total moments. Other methods began from r²SCAN+rVV10's moments, and on a slab kept an open shell's total. The lowest state is given, and that search can miss a lower one. The values in HSE06-D3(BJ), rev-vdW-DF2 and RPBE are such single points on r²SCAN+rVV10's structures, and not those methods' own minima or saddles. RPBE has no dispersion term, so can put a state that dispersion binds, as it does a large adsorbed molecule, far too high. Short launches in RPBE start each run, seed its spins, and print the charges of r²SCAN+rVV10's orbitals, which they then hold still. Their energies and forces, of which VASP can warn, aren't used.", "search": "Paths were searched with the potential PET-MAD (PET-MAD-S 1.6, learned from r²SCAN without spin), with D3(BJ) added. From 2 choices of reacting atoms it relaxed 205 poses with the bonds half made, tried to climb from 17 of them to saddles, and drove the bonds from 20 other starts, and found 33 paths, repeats included. A second learned potential made 126 further searches for saddles and relaxed 200 poses of the adsorbed gas. 2 of the lowest paths were then tried in DFT. The record gives one that runs downhill from the gas if there is one, and otherwise the lowest, preferring those without side reactions. Each saddle has a negative curvature in DFT, and was followed down on both sides. A lower path, or another reaction altogether, may exist. Any barrier between the gas and the path's start wasn't searched for in DFT.", "clusters": "A value “on a cluster” is the slab's in HSE06-D3(BJ), plus the named method's less HSE06-D3(BJ)'s on C3H19AlSi4, which is cut from each structure around the reacting atoms, with H on its 7 cut bonds. A gas is its own cluster. Those runs are PySCF's, all-electron and scalar-relativistic (X2C), with density fitting and no counterpoise correction. The functionals are in x2c-TZVPPall with added diffuse functions, and the VV10 and rVV10 terms are evaluated on densities that were converged without them. CCSD(T) is on restricted Hartree–Fock orbitals in x2c-TZVPPall, with a frozen core, and without the empty natural orbitals that MP2 and HSE06 hardly fill. MP2 adds those orbitals and the step to x2c-QZVPPall with diffuse functions, without extrapolating. Whatever the cluster leaves out, such as most of a molecule's binding by dispersion, stays the hybrid's. As a test of the cut, the change from r²SCAN+rVV10 to HSE06-D3(BJ) in the barrier differs by 0.01 eV between cluster and slab, or 1% of that value. In six other cases, ωB97M-V's values on a cluster lay a mean 0.07 eV (6%) from its values on the whole slab in our DFT code, mostly binding more, and 0.19 eV (25%) for one adsorption.", "zero_point_terms": "They are harmonic, from the vibrations of 20 atoms at and around the reacting bonds, with all the others held. Each is for r²SCAN+rVV10's own states, and needn't suit a method whose value is between others. DFT's are from central differences of 0.03 Å, which soften the turning of an X–H, so that a free H₂'s or HF's reads up to about 200i cm⁻¹. "}, "known_errors": ["This sort of step hasn't been checked against measurements. Where 17 of our saddles' energies from the gas were set against experiments, mostly for small molecules on silicon and metals, r²SCAN+rVV10 was off by 0.38 eV on average (70% of their mean size), and too low in 16. On the same structures the error was 0.30 eV (55%) in rev-vdW-DF2, 0.28 eV (51%) in RPBE. These checks, and any counts of repeated searches, are from calculations in our DFT code, another code. On our DFT code's structures for 81 cases, VASP's barriers and energies differed from that code's by a mean 0.016 eV in r²SCAN+rVV10 (1.4% of their mean size), by 0.009 eV or less in HSE06-D3(BJ) and RPBE (under 1%), and by 0.031 eV in rev-vdW-DF2 (3%). In the 38 quickest of 64 cases that were repeated whole, r²SCAN+rVV10's values differed by a median 0.013 eV (1%). But three of those searches ended with another path or site, and had values up to fourfold, or 1.5 eV, apart.", "In 97 random steps of this kind, searched with one potential, a second search with twice the tries found a path more than 0.1 eV lower, or one with no barrier, in 16, where barriers averaged 0.9 eV. Three slower ones hadn't ended, and neither search can find a mechanism that wasn't among its routes.", "In our DFT code, a finer k-mesh moved barriers and reaction energies by under 0.01 eV on average (under 1%), and by 0.17 eV at most.", "Energies are electronic ones, extrapolated to no smearing, with no zero-point, thermal or entropy terms and no spin–orbit coupling. They hold for this slab and coverage, and the slab's size wasn't varied for this case."], "reacting_bonds": {"site_and_mechanism": "at a SiH bonded to three Si, with that group's own hydrogen", "bonds_to_form": ["H76–C90", "Al85–Si52"], "bonds_to_break": ["Si52–H76", "Al85–C90"]}, "outcome": "One saddle was found on the path.", "values": [{"quantity": "barrier", "definition": "The energy of the saddle less that of the path's start.", "eV": {"r²SCAN+rVV10": 1.06, "CCSD(T) on a cluster": 1.41, "HSE06-D3(BJ)": 1.12, "rev-vdW-DF2": 1.05, "RPBE": 1.19, "ωB97M-V on a cluster": 1.42}, "agreement": "The slab's 3 methods with dispersion span 0.07 eV, or 7% of r²SCAN+rVV10's value.", "zero_point_term_to_add_eV": {"r²SCAN+rVV10": -0.02}}, {"quantity": "saddle's energy from the gas", "definition": "The energy of the saddle less that of the reactants apart. It's negative where the saddle lies below the gas's level.", "eV": {"r²SCAN+rVV10": 0.6, "CCSD(T) on a cluster": 0.92, "HSE06-D3(BJ)": 0.57, "rev-vdW-DF2": 0.58, "RPBE": 1.4, "ωB97M-V on a cluster": 0.92}, "agreement": "The slab's 3 methods with dispersion agree on the sign, and span 0.03 eV, or 5% of r²SCAN+rVV10's value. RPBE, without dispersion, has the same sign as r²SCAN+rVV10.", "zero_point_term_to_add_eV": {"r²SCAN+rVV10": 0.04}}, {"quantity": "reverse barrier", "definition": "The energy of the saddle less that of the path's end.", "eV": {"r²SCAN+rVV10": 1.4, "CCSD(T) on a cluster": 1.76, "HSE06-D3(BJ)": 1.53, "rev-vdW-DF2": 1.41, "RPBE": 1.56, "ωB97M-V on a cluster": 1.69}, "agreement": "The slab's 3 methods with dispersion span 0.13 eV, or 9% of r²SCAN+rVV10's value.", "zero_point_term_to_add_eV": {"r²SCAN+rVV10": -0.07}}, {"quantity": "largest rise", "definition": "Each method's own largest rise from one state to a later one, between the reactants and the products, among the states that it calculated. In r²SCAN+rVV10 it's from the path's start to the saddle.", "eV": {"r²SCAN+rVV10": 1.06, "CCSD(T) on a cluster": 1.41, "HSE06-D3(BJ)": 1.12, "rev-vdW-DF2": 1.05, "RPBE": 1.4, "ωB97M-V on a cluster": 1.42}, "agreement": "The slab's 3 methods with dispersion span 0.07 eV, or 7% of r²SCAN+rVV10's value.", "zero_point_term_to_add_eV": {"r²SCAN+rVV10": -0.02}}, {"quantity": "adsorption energy", "definition": "The energy of the path's start less that of the reactants apart. It's negative where the gas binds, before it reacts. Only places near the reacting sites were searched.", "eV": {"r²SCAN+rVV10": -0.46, "CCSD(T) on a cluster": -0.49, "HSE06-D3(BJ)": -0.55, "rev-vdW-DF2": -0.47, "RPBE": 0.22, "ωB97M-V on a cluster": -0.5}, "agreement": "The slab's 3 methods with dispersion agree on the sign, and span 0.09 eV, or 20% of r²SCAN+rVV10's value. RPBE, without dispersion, has the opposite sign to r²SCAN+rVV10.", "zero_point_term_to_add_eV": {"r²SCAN+rVV10": 0.05}}, {"quantity": "reaction energy", "definition": "The energy of the products apart less that of the reactants apart. It's negative where the step releases energy. The surface after was relaxed from this path's end, and may not be in its lowest form.", "eV": {"r²SCAN+rVV10": -0.64, "CCSD(T) on a cluster": -0.68, "HSE06-D3(BJ)": -0.8, "rev-vdW-DF2": -0.67, "RPBE": -0.28, "ωB97M-V on a cluster": -0.61}, "agreement": "The slab's 3 methods with dispersion agree on the sign, and span 0.16 eV, or 25% of r²SCAN+rVV10's value. RPBE, without dispersion, has the same sign as r²SCAN+rVV10.", "zero_point_term_to_add_eV": {"r²SCAN+rVV10": 0.09}}, {"quantity": "reaction energy before anything leaves", "definition": "The energy of the path's end less that of the reactants apart.", "eV": {"r²SCAN+rVV10": -0.81, "CCSD(T) on a cluster": -0.84, "HSE06-D3(BJ)": -0.96, "rev-vdW-DF2": -0.83, "RPBE": -0.16, "ωB97M-V on a cluster": -0.77}, "agreement": "The slab's 3 methods with dispersion agree on the sign, and span 0.15 eV, or 19% of r²SCAN+rVV10's value. RPBE, without dispersion, has the same sign as r²SCAN+rVV10.", "zero_point_term_to_add_eV": {"r²SCAN+rVV10": 0.11}}, {"quantity": "desorption energy of what leaves", "definition": "The energy of the products apart less that of the path's end. It includes the surface's relaxation afterwards, and no barrier to it was searched for.", "eV": {"r²SCAN+rVV10": 0.16, "CCSD(T) on a cluster": 0.16, "HSE06-D3(BJ)": 0.16, "rev-vdW-DF2": 0.15, "RPBE": -0.12, "ωB97M-V on a cluster": 0.16}, "agreement": "The slab's 3 methods with dispersion agree on the sign, and span 0.01 eV, or 6% of r²SCAN+rVV10's value. RPBE, without dispersion, has the opposite sign to r²SCAN+rVV10.", "zero_point_term_to_add_eV": {"r²SCAN+rVV10": -0.02}}], "rate_constants": {"about": "log₁₀ of rates in s⁻¹ over one saddle at one site, by harmonic transition-state theory. Each takes its method's energies, and r²SCAN+rVV10's quantum vibrations of the atoms that the zero-point terms cover, with those under 50 cm⁻¹ raised to that. The spread is that of the methods with dispersion. It isn't the whole error, since tunnelling, other paths, anharmonic motion and the other atoms' entropy are left out. None is given where a barrier is too low for the theory, or from a molecule that the method binds by under 3kT. They haven't been checked against measurements, and aren't rates of growth or etching.", "tables": [{"of": "From the gas over the saddle. It's for a free site and an ideal gas at 1 Torr, and holds while adsorbed molecules mostly desorb again. None is given where they would mostly fill the site.", "rates": [{"celsius": 100, "log10_per_second": {"r²SCAN+rVV10": -8.8, "CCSD(T) on a cluster": -13.1, "HSE06-D3(BJ)": -8.3, "rev-vdW-DF2": -8.5, "RPBE": -19.7, "ωB97M-V on a cluster": -13.1}, "spread_in_decades": 4.8}, {"celsius": 200, "log10_per_second": {"r²SCAN+rVV10": -6.9, "CCSD(T) on a cluster": -10.3, "HSE06-D3(BJ)": -6.5, "rev-vdW-DF2": -6.7, "RPBE": -15.5, "ωB97M-V on a cluster": -10.3}, "spread_in_decades": 3.8}, {"celsius": 300, "log10_per_second": {"r²SCAN+rVV10": -5.6, "CCSD(T) on a cluster": -8.5, "HSE06-D3(BJ)": -5.3, "rev-vdW-DF2": -5.5, "RPBE": -12.7, "ωB97M-V on a cluster": -8.5}, "spread_in_decades": 3.2}, {"celsius": 400, "log10_per_second": {"r²SCAN+rVV10": -4.7, "CCSD(T) on a cluster": -7.1, "HSE06-D3(BJ)": -4.5, "rev-vdW-DF2": -4.6, "RPBE": -10.8, "ωB97M-V on a cluster": -7.1}, "spread_in_decades": 2.6}]}, {"of": "From the path's start over the saddle. The molecule can desorb instead, so this doesn't rank gases by how readily they react.", "rates": [{"celsius": 100, "log10_per_second": {"r²SCAN+rVV10": -1.4, "CCSD(T) on a cluster": -6.2, "HSE06-D3(BJ)": -2.2, "rev-vdW-DF2": -1.3, "RPBE": null, "ωB97M-V on a cluster": -6.4}, "spread_in_decades": 5.1}, {"celsius": 200, "log10_per_second": {"r²SCAN+rVV10": 1.6, "CCSD(T) on a cluster": -2.2, "HSE06-D3(BJ)": 1.0, "rev-vdW-DF2": 1.7, "RPBE": null, "ωB97M-V on a cluster": -2.3}, "spread_in_decades": 4.0}, {"celsius": 300, "log10_per_second": {"r²SCAN+rVV10": 3.5, "CCSD(T) on a cluster": 0.4, "HSE06-D3(BJ)": 3.0, "rev-vdW-DF2": 3.6, "RPBE": null, "ωB97M-V on a cluster": 0.3}, "spread_in_decades": 3.3}, {"celsius": 400, "log10_per_second": {"r²SCAN+rVV10": 4.9, "CCSD(T) on a cluster": 2.2, "HSE06-D3(BJ)": 4.5, "rev-vdW-DF2": 5.0, "RPBE": null, "ωB97M-V on a cluster": 2.2}, "spread_in_decades": 2.8}]}, {"of": "Backwards from the path's end over the saddle. The molecule can desorb instead, so this doesn't rank gases by how readily they react.", "rates": [{"celsius": 100, "log10_per_second": {"r²SCAN+rVV10": -7.9, "CCSD(T) on a cluster": -12.7, "HSE06-D3(BJ)": -9.6, "rev-vdW-DF2": -7.9, "RPBE": null, "ωB97M-V on a cluster": -11.8}, "spread_in_decades": 4.8}, {"celsius": 200, "log10_per_second": {"r²SCAN+rVV10": -4.2, "CCSD(T) on a cluster": -8.0, "HSE06-D3(BJ)": -5.6, "rev-vdW-DF2": -4.3, "RPBE": null, "ωB97M-V on a cluster": -7.3}, "spread_in_decades": 3.8}]}]}, "notes": ["A separate search over sites and conformers found no product of this equation alone that lies more than 0.05 eV below this path's.", "HSE06-D3(BJ)'s exact exchange is on VASP's coarser grid (PRECFOCK = Fast). "], "states": {"about": "All of these are r²SCAN+rVV10's, unless a key names another method. An atom's number is its place in the cell, and a bonded neighbour is any atom within about 1.3 times the sum of the covalent radii, which at a saddle can be a mere contact. Energies count from the surface before the step, with any arriving gas far away. An imaginary wavenumber is from DFT's curvature along a direction that the optimiser's model gave, so its size is roughly a lower limit. Stiff vibrations are the harmonic ones above 1300 cm⁻¹, of the atoms around the reacting bonds alone. A slab's gap and edges are those of the whole thin slab at its k-points, surface states and underside included, so they aren't the material's own. Those points omit Γ, so they can overstate even the slab's gap, and serve only to compare states. Where a molecule has no bound empty level, its LUMO is a state of its box. The dipole is the whole cell's, and is positive where its positive end is on top. Bader's charges are left out where their basins were doubtful, and on a slab with covalent bonds between like atoms, where their signs can mislead. Hirshfeld's are on another scale, and are usually several times smaller. ", "in_order": [{"state": "the surface before the step", "is": "a minimum", "lengths_Å": {"Si52–H76": 1.49}, "stiff_vibrations_per_cm": [2145, 2146, 2151], "bonded_neighbours_Å": {"Si52": "H76 1.49, Si59 2.34, Si57 2.34, Si47 2.35", "H76": "Si52 1.49"}, "hirshfeld_charges_e": {"Si52": 0.07, "H76": -0.07}, "gap_eV": {"r²SCAN+rVV10": 2.07, "HSE06-D3(BJ)": 2.51}, "band_edges_from_the_vacuum_eV": {"r²SCAN+rVV10": {"highest_filled": -5.31, "lowest_empty": -3.23}, "HSE06-D3(BJ)": {"highest_filled": -5.54, "lowest_empty": -3.03}}, "dipole_e_Å": 0.0}, {"state": "the arriving gas", "is": "a molecule of AlC₃H₉", "lengths_Å": {"Al85–C90": 1.95}, "bonded_neighbours_Å": {"Al85": "C90 1.95, C86 1.95, C94 1.95", "C90": "H91 1.09, H92 1.10, H93 1.10, Al85 1.95"}, "hirshfeld_charges_e": {"Al85": 0.58, "C90": -0.28}, "homo_lumo_gap_eV": {"r²SCAN+rVV10": 5.73, "HSE06-D3(BJ)": 6.39}}, {"state": "the path's start", "is": "a minimum", "energy_eV": -0.46, "lengths_Å": {"H76–C90": 2.94, "Al85–Si52": 3.44, "Si52–H76": 1.52, "Al85–C90": 1.96}, "bonded_neighbours_Å": {"Si52": "H76 1.52, Si57 2.34, Si59 2.35, Si47 2.36", "H76": "Si52 1.52", "Al85": "C86 1.96, C94 1.96, C90 1.96", "C90": "H92 1.09, H93 1.10, H91 1.10, Al85 1.96"}, "hirshfeld_charges_e": {"Si52": 0.09, "H76": -0.06, "Al85": 0.47, "C90": -0.27}, "gap_eV": {"r²SCAN+rVV10": 2.07, "HSE06-D3(BJ)": 2.51}, "dipole_e_Å": -0.18}, {"state": "the saddle", "is": "a saddle", "energy_eV": 0.6, "lengths_Å": {"H76–C90": 1.56, "Al85–Si52": 2.7, "Si52–H76": 1.94, "Al85–C90": 2.09}, "angles_deg": {"Si52–H76–C90": 172, "Al85–C90–H76": 54, "H76–Si52–Al85": 39, "C90–Al85–Si52": 92}, "imaginary_wavenumber_per_cm": 1189, "bonded_neighbours_Å": {"Si52": "Si59 2.35, Si57 2.36, Si47 2.38, Al85 2.70", "H76": "Al85 1.72", "Al85": "H76 1.72, C94 1.95, C86 1.95, C90 2.09, Si52 2.70", "C90": "H93 1.09, H92 1.09, H91 1.10, Al85 2.09"}, "hirshfeld_charges_e": {"Si52": 0.0, "H76": 0.0, "Al85": 0.41, "C90": -0.19}, "gap_eV": {"r²SCAN+rVV10": 2.03, "HSE06-D3(BJ)": 2.47}, "dipole_e_Å": 0.17}, {"state": "the path's end", "is": "a minimum", "energy_eV": -0.81, "lengths_Å": {"H76–C90": 1.09, "Al85–Si52": 2.47, "Si52–H76": 4.78, "Al85–C90": 3.63}, "bonded_neighbours_Å": {"Si52": "Si59 2.35, Si57 2.35, Si47 2.35, Al85 2.47", "H76": "C90 1.09", "Al85": "C94 1.95, C86 1.95, Si52 2.47", "C90": "H91 1.09, H92 1.09, H93 1.09, H76 1.09"}, "hirshfeld_charges_e": {"Si52": -0.06, "H76": 0.03, "Al85": 0.45, "C90": -0.16}, "gap_eV": {"r²SCAN+rVV10": 2.05, "HSE06-D3(BJ)": 2.48}, "dipole_e_Å": 0.16}, {"state": "the surface after the step", "is": "a minimum", "lengths_Å": {"Al85–Si52": 2.47}, "bonded_neighbours_Å": {"Si52": "Si57 2.35, Si59 2.35, Si47 2.36, Al85 2.47", "Al85": "C86 1.95, C94 1.95, Si52 2.47"}, "hirshfeld_charges_e": {"Si52": -0.06, "Al85": 0.46}, "gap_eV": {"r²SCAN+rVV10": 2.05, "HSE06-D3(BJ)": 2.48}, "band_edges_from_the_vacuum_eV": {"r²SCAN+rVV10": {"highest_filled": -5.12, "lowest_empty": -3.07}, "HSE06-D3(BJ)": {"highest_filled": -5.38, "lowest_empty": -2.89}}, "dipole_e_Å": 0.13}, {"state": "the leaving gas", "is": "a molecule of CH₄", "lengths_Å": {"H76–C90": 1.09}, "bonded_neighbours_Å": {"H76": "C90 1.09", "C90": "H76 1.09, H91 1.09, H93 1.09, H92 1.09"}, "hirshfeld_charges_e": {"H76": 0.04, "C90": -0.16}, "homo_lumo_gap_eV": {"r²SCAN+rVV10": 9.68, "HSE06-D3(BJ)": 10.15}}]}, "structures": {"about": "Positions in Å of the reacting groups and the atoms that hold them, with the vacuum along +z. The slab is periodic in its plane, so two bonded atoms may be printed a cell apart. The minima and saddles are r²SCAN+rVV10's.", "the path's start": "Si47 9.61 8.15 12.96; Si52 9.61 9.55 14.86; Si57 7.67 10.86 14.89; Si59 11.54 10.88 14.87; H76 9.61 8.63 16.07; Al85 9.44 8.75 18.20; C86 10.62 10.29 18.49; H87 10.71 10.44 19.57; H88 10.23 11.23 18.08; H89 11.63 10.15 18.11; C90 10.15 6.94 18.42; H91 9.94 6.62 19.45; H92 11.23 6.86 18.27; H93 9.66 6.19 17.78; C94 7.50 9.01 18.40; H95 7.11 9.92 17.95; H96 6.91 8.16 18.03; H97 7.30 9.08 19.47", "the saddle": "Si47 9.60 8.17 13.05; Si52 9.62 9.51 15.01; Si57 7.69 10.85 14.86; Si59 11.52 10.88 14.85; H76 9.94 8.38 16.55; Al85 9.15 9.43 17.67; C86 10.20 10.93 18.34; H87 10.02 11.01 19.41; H88 9.93 11.89 17.89; H89 11.28 10.80 18.20; C90 10.26 7.66 17.89; H91 10.05 7.76 18.97; H92 11.34 7.68 17.76; H93 9.86 6.70 17.58; C94 7.33 9.04 18.23; H95 6.61 9.82 18.00; H96 6.94 8.10 17.84; H97 7.36 8.94 19.33", "the path's end": "Si47 9.61 8.16 13.00; Si52 9.61 9.46 14.95; Si57 7.71 10.84 14.86; Si59 11.51 10.85 14.86; H76 9.35 5.59 17.74; Al85 9.63 8.59 17.27; C86 11.32 8.51 18.23; H87 11.17 8.21 19.27; H88 11.80 9.50 18.23; H89 12.05 7.82 17.79; C90 9.82 5.24 18.66; H91 9.54 5.89 19.48; H92 10.90 5.24 18.54; H93 9.48 4.23 18.86; C94 7.93 8.48 18.23; H95 7.37 9.42 18.13; H96 7.28 7.69 17.87; H97 8.11 8.32 19.30"}, "run_times": ["search for the step's paths with the learned potential PET-MAD and D3(BJ) (97 atoms): 1,585 s on 16 vCPUs (AMD EPYC).", "first guesses at the step's saddles with the learned potential PET-MAD and D3(BJ) (97 atoms): 222 s on 16 vCPUs (AMD EPYC).", "searches for saddles and their ends with a learned potential, and not DFT, 3 runs (97 atoms): 8 to 83 s each on one shared H100.", "relaxations with a learned potential, and not DFT, 2 runs (92 to 97 atoms): 9 to 17 s each on one shared H100.", "checks of the proposed structures with the learned potential PET-MAD and D3(BJ), 2 runs (97 atoms): 27 to 93 s each on 8 vCPUs (AMD EPYC).", "search for the lowest product with the learned potential PET-MAD and D3(BJ) (97 atoms): 223 s on 16 vCPUs (Intel Xeon).", "single points of a molecule or a capped cluster in HSE06-D3(BJ), ωB97M-V, r²SCAN+rVV10, in a triple-zeta basis, in PySCF, 7 runs (5 to 27 atoms): 10 to 300 s each on 8 vCPUs (AMD EPYC, Intel Xeon).", "CCSD(T) of a molecule or a capped cluster in a triple-zeta basis, with MP2 in a quadruple-zeta one, in PySCF, 3 runs (5 to 14 atoms): 8 to 125 s each on 8 vCPUs (AMD EPYC, Intel Xeon).", "CCSD(T) of a molecule or a capped cluster in a triple-zeta basis, with MP2 in a quadruple-zeta one, in PySCF, 4 runs (22 to 27 atoms): 376 to 1,238 s each on 16 vCPUs (AMD EPYC)."]}